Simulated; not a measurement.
{"formula": "ScGa7N8", "space_group": "Cm", "property": "point defect", "of": {"defect": "Sc on Ga's site", "site": ["Ga", "2a", 0.0884, 0, 0.6671]}, "method": {"name": "HSE06 supercell at one k-point, with the atoms relaxed from where r²SCAN left them after a search in PBEsol, and corrected for its size, with r²SCAN's changes of energy in a larger supercell of 128 atoms", "program": "VASP 6.6.1, with our DFT code for the band gap and the permittivities, and pydefect 0.10.1 for the correction", "known_error": "This sort of defect wasn't checked systematically, but donors' levels deeper than 0.1 eV were 0.3 eV from measured ones on average, and anion vacancies' 0.5 eV; those tests had no larger supercell and no relaxation in the hybrid."}, "notes": ["Where Sc has a partly filled d or f shell, its levels are less sure, since its starting structures and spins are r²SCAN's, and a hybrid too can misplace such a shell.", "An electron that might trap itself beside it wasn't sought. Only the nearest neighbours are listed, so longer bonds may be left out. An element's sites are numbered in the order in which the structure lists them.", "The remaining notes are on the crystal's structure and ground state.", "The gap in r²SCAN is typically 20 to 30% too narrow, by our tests."], "caution": "Some of these results are doubtful; see the notes after them.", "values": {"host_band_gap_eV": 3.38, "stable_charges": [0], "transition_levels": []}, "structure": {"cell": {"a": 10.434, "b": 6.445, "c": 7.64, "beta": 133}, "sites": [["Sc", "2a", 0, 0, 0], ["Ga", "2a", 0.0884, 0, 0.6671], ["Ga", "2a", 0.504, 0, 0.0043], ["Ga", "2a", 0.5812, 0, 0.6645], ["Ga", "4b", 0.2518, 0.2526, 0.5012], ["Ga", "4b", 0.338, 0.248, 0.1709], ["N", "2a", 0.1984, 0, 0.9997], ["N", "2a", 0.2771, 0, 0.6679], ["N", "2a", 0.6937, 0, 0.0023], ["N", "2a", 0.7623, 0, 0.6538], ["N", "4b", 0.027, 0.2599, 0.1763], ["N", "4b", 0.4406, 0.2518, 0.5021]], "relaxed_in": "r²SCAN", "starting_structure": "an ordered model of a disordered alloy, made by putting other elements into a structure from the Materials Project or the Crystallography Open Database and relaxing it with the learned potential PET-OMat"}, "ground_state": {"method": "r²SCAN", "program": "our DFT code", "energy_above_hull_meV_per_atom": 71, "magnetic_order": "none"}, "notes_on_the_results": {"notes": ["Charges from +2 to −2 were calculated, in a supercell of 64 atoms whose images lie 10.0 Å apart. There, at one mean-value k-point, away from Γ, VASP relaxed 76 defect structures with PBEsol, and then, with r²SCAN, the best at each charge that the defect held. A relaxation stops, often at its first step in the second functional, once it is predicted to gain under 4 meV more in the first or 8 meV in the second, and that gain is counted. One that runs out of steps may have up to 50 meV left. The size correction (after Kumagai and Oba) uses a static permittivity of 10.1 to 11.2 by axis. Each of three sites of Ga had its own search through the charges. The numbers here are for the site Ga1, on which the defect costs least in r²SCAN, to within 0.1 eV, in mid-gap. Of the five sites that Ga has, only three were calculated.", "VASP then relaxed the perfect cell and three of the defect's structures in HSE06, on the same lattice. The perfect cell's atoms moved by up to 0.01 Å, which gained 0.00 eV, and the defect's structures were given the same moves beforehand. The valence-band top is the perfect cell's highest level, moved by r²SCAN's step from its k-point to the true top, and the gap of 3.4 eV is HSE06's by our DFT code.", "With r²SCAN, VASP also relaxed the states that are stable or nearly so in a larger supercell, of 128 atoms whose images lie 12.3 Å apart, and corrected them likewise. That changed their energies by +0.06 eV at 0. HSE06 wasn't run in that cell, and its energies at those charges are given the same changes.", "The defect is neutral at every Fermi level, with no level found in the gap. No positive state was found to be stable in the gap. No negative state was found to be stable in the gap.", "Counting from the valence-band top, the study from r²SCAN's energies, in the same gap, has no level in the gap.", "At a charge of 0, it has 4 N at 2.05 to 2.08 Å, where Ga had 4 N at 1.96 Å.", "The defect's own relaxation in HSE06 gained 0.03 eV at +2, 0.05 eV at +1 and 0.01 eV at 0.", "The levels on the other sites are only for information, and are from r²SCAN's energies in the first supercell, counted from HSE06's valence-band top. On Ga4 it costs 0.06 eV more in mid-gap, and has no level in the gap. On Ga5 it costs 0.02 eV more in mid-gap, and has no level in the gap.", "HSE06 often makes so wide a gap too narrow, by a few tenths of an eV or, in the widest, by over 2 eV, so levels may lie further from one edge or both than is given, and one just inside the true gap may be missed."]}, "run_times": {"this_property": ["Our DFT code, r²SCAN single point (16 atoms, 45 k-points): 11 s on 4 vCPUs (Intel Xeon 6975P-C).", "Our DFT code, HSE06 single point with band energies (16 atoms, 45 k-points, bands at 5 k-points): 92 s on 16 vCPUs (AMD EPYC).", "Our DFT code, r²SCAN single point with band energies (16 atoms, 100 k-points, bands at 4 k-points): 21 s on 4 vCPUs (AMD EPYC).", "Our DFT code, r²SCAN DFPT Γ-point phonons, permittivity and Born charges with their ground state (16 atoms, 96 k-points, further k-points of its own for the field's response): 2.6 min on 4 vCPUs (AMD EPYC 9R45).", "pydefect, finite-size charge corrections, 88 runs: 1 to 4 s each on 4 vCPUs (AMD EPYC), summing to 3.3 min.", "Its runs, timed or not, include those on the perfect crystal, and the semilocal search for the defect's structures."]}}